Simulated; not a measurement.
{"formula": "NaUO2Cl2", "space_group": "Amm2", "property": "band gap", "method": {"name": "HSE06, without phonons or spin–orbit coupling", "program": "dft", "known_error": "We have no test on such magnets, and in our tests on four magnetic dioxides of actinides HSE06 missed the measured gap by 0.3 eV on average."}, "notes": ["Whether the gap is direct is judged in the zone of the magnetic cell, which is twice as large as the crystal's primitive cell and folds its bands.", "Spin–orbit coupling, which is left out, splits a partly filled f shell, and may change this gap markedly.", "The remaining notes are on the crystal's structure and ground state.", "The ground state's moments on uranium are the spins alone, without the orbital moments that spin–orbit coupling brings. The real moments on uranium, and their order, may be quite different, or they may vanish.", "r²SCAN+U can choose the wrong magnetic order, or give one to a crystal that really has none."], "structure": {"cell": {"a": 4.118, "b": 4.137, "c": 16.742}, "sites": [["Na", "2a", 0, 0, 0], ["U", "2b", 0.5, 0, 0.2736], ["O", "2a", 0, 0, 0.2774], ["O", "2b", 0.5, 0, 0.7781], ["Cl", "2b", 0.5, 0, 0.1126], ["Cl", "2b", 0.5, 0, 0.4389]], "relaxed_in": "r²SCAN+U (U = 1 eV on uranium)", "starting_structure": "a calculated one, made by putting other elements into a structure from the Materials Project or the Crystallography Open Database and relaxing it with the learned potential PET-OMat"}, "values": {"band_gap_eV": 3.73, "gap_type": "direct", "least_direct_gap_eV": 3.73, "band_gap_with_spin_orbit_eV": null, "sizes_of_the_largest_moments_within_atomic_spheres_μB": {"U": 0.88}}, "ground_state": {"method": "r²SCAN+U", "program": "dft", "energy_above_hull_meV_per_atom": 32, "band_gap_eV": 2.27, "band_gap_with_spin_orbit_eV": 1.95, "magnetic_order": "antiferromagnetic"}, "notes_on_the_results": {"notes": ["HSE06 with spin–orbit coupling isn't set up here for magnets. The change that the coupling makes in r²SCAN+U would leave a gap of 3.41 eV, but what it does to this partly filled shell there needn't hold in HSE06."]}, "run_times": {"this_property": ["HSE06 single point with band energies, 2 runs (12 atoms, 30 k-points, bands at 4 k-points, spin-polarised): 2.3 to 2.5 min each on 16 vCPUs (AMD EPYC).", "PBEsol+U single point, 2 runs (12 atoms, 12 k-points, spin-polarised): 18 to 19 s each on 4 vCPUs (Intel Xeon).", "PBEsol+U search for the lowest filling of the orbitals (12 atoms, 12 k-points, spin-polarised, light settings): 34 s on 4 vCPUs (Intel Xeon).", "Together these used 82 vCPU-minutes."]}}